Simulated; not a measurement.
{"defect": "a dangling bond on N, backed by three Ga", "passivant": "O in place of the N", "place": "1.0 Å into the GaN from interface 2, the N face, (000-1), of GaN under SiO₂", "stack": "SiO₂ on the polar faces of GaN", "series": ["one dangling bond's passivants (at H174, a dangling bond on N, backed by three Ga) in a stack of SiO₂ on the polar faces of GaN, by the passivant", "O in place of the N on the dangling bonds in a stack of SiO₂ on the polar faces of GaN"], "model": "The clean cell has 266 atoms and is 11.5 × 11.5 Å in the plane. It repeats 12 Å of GaN and 13 Å of amorphous SiO₂, with no vacuum. In the plane the GaN has r²SCAN's lattice constant (a = 3.184 Å). The film is one small, fully bonded network of about 2.3 g/cm³, which stands in for the glass. Interface 1 has 12 Ga–O bonds to the film. Interface 2 has seven N–Si and four N–Ga bonds to the film, with four Ga atoms in the film beside it. Both faces' bonding was chosen by counting electrons, to fill every bond and to offset the crystal's polarisation. The cell has one threefold Ga atom and three threefold O atoms. The cell is one of 48 networks that were annealed by switching bonds under a model of springs, with six H atoms on chosen sorts of site. The learned potential PET-MAD relaxed the lowest, and r²SCAN chose among eight for a low energy, a clean gap, a small field in the channel and a usual density. The cell was aged until 47 anneals and pushes with PET-MAD proposed nothing that r²SCAN put 0.01 eV lower. r²SCAN then relaxed its atoms and its period. A real interface has many local structures, and this is only one.", "method": "Plane-wave PAW DFT in our DFT code, with waves that fade out about a cutoff of 510 eV and end at 561, the one k-point (¼, ¼, ¼) and 0.01 eV of Gaussian smearing. The meta-GGA r²SCAN and the screened hybrid HSE06 each relaxed all the atoms, at a fixed lattice. The learned potential PET-MAD, which knows no charge, relaxed 12 starts of the bare defect and 17 with the passivant, and proposed their forms. Rough neutral single points, and then the relaxed states' orbitals, suggested which charges could be stable with the Fermi level between about -1.1 and 4.8 eV on HSE06's scale below. No charge past ±4 was tried, nor past ±2 in a cell that differs from the clean one only by an O atom or an added H. r²SCAN relaxed the likeliest forms, and any that were built by rule, with the charge +1, 0 or −1 when bare and +2, +1 or 0 with the passivant. HSE06 relaxed the lowest of them, and further starts. Each charge's lowest state was then solved again with a free spin and a search for lower electronic states. A charge counts only if it stays at the defect, and its periodic images are removed by this study's own solution of Komsa and Pasquarello's model for layered dielectrics. The single points are only of the charges that HSE06 holds. So small a cell can't show a shallow level. A layer's band edges are calculated apart, in the same functional on a k-mesh, and lined up by the potential at its inner atoms. They are the bulk material's, and lack a thin layer's confinement, though a monolayer's are those of the lone sheet. A crystal's have r²SCAN's shift from spin–orbit coupling, which nothing else has, and a glass's lie in the tails of its bands. No energy has vibrations or temperature.", "known_errors": "Against 10 measured activation energies of H₂'s reaction with dangling bonds and of the H's loss, with zero-point terms, HSE06 was 0.35 eV off on average (16% of their size). That missed our marks, but beat predicting no change between like cases. The others' mean misses were: HISS 0.36 eV (17%), r²SCAN 0.39 eV (18%). At the Si and Ge of a channel, its barriers counted from H₂ in the gas were on average 0.33 eV too low (21%), and its energies to free an H atom 0.48 eV too high (18%). Some of the measured barriers count from H₂ dissolved in the oxide, which could move that first error by 0.1 eV (6%) either way. Those are all in Si, SiGe, SiC or SiO₂, and no other material's, passivant's or step's energy was checked. r²SCAN's anharmonic X–H stretches were on average 2.6% from 12 measured ones, some of them on free surfaces. That failed our check, as it did no better between like cases than predicting no change. Against 10 measured levels of dangling bonds at Si and SiC under SiO₂, HSE06 was 0.58 eV off on average (28% of the gap). That failed our check, as it did no better between like cases than predicting no change. On Si its +1/0 levels were on average 0.31 eV too low (28%), and its 0/−1 levels 0.13 eV too high (12%). On SiC those of a C adatom over a second-layer C, which may not be the measured centre, were 2.01 eV too high (62%). On the hollow site, which was tried afterwards, its +1/0 level was 0.43 eV too low (13%), and its 0/−1 level 0.92 eV too high (28%). Against 46 measured levels of main-group defects in bulk crystals, placed in the middle of such stacks' channels, HSE06 gave a value for 43, and was 0.13 eV off on average (7% of the gap). That missed our marks, but beat predicting no change between like cases. Against 24 measured levels of transition metals placed likewise, HSE06 was 0.18 eV off on average (13% of the gap). That passed our check. Against 9 measured levels in insulators, which are less surely assigned, HSE06 gave a value for 7, and was 0.54 eV off on average (8% of the insulator's calculated gap), mostly too low. That missed our marks, but beat predicting no change between like cases. Against 36 measured valence offsets at insulators, HSE06 was 0.73 eV off on average (36% of their size), mostly too low. That missed our marks, but beat predicting no change between like cases. HSE06's isotropic hyperfine couplings were a median of 22% from 9 measured ones. That missed our marks, but beat predicting no change between like cases. This stack's HSE06 barrier for holes from GaN into amorphous SiO₂, at its (0001) face, is 1.16 eV (53%) under the median of 4 laboratories' measurements, which span 1.4 eV. This stack's HSE06 barrier for holes from GaN into amorphous SiO₂, at its (000-1) face, is 1.60 eV (60%) under the median of 2 laboratories' measurements, which span 1.1 eV. This stack's HSE06 barrier for electrons from GaN into amorphous SiO₂, at its (0001) face, is 0.31 eV (11%) over one laboratory's measurement. This stack's HSE06 barrier for electrons from GaN into amorphous SiO₂, at its (000-1) face, is 1.10 eV (52%) over one laboratory's measurement. A 4×4 k-mesh moved r²SCAN's formation energies of seven defects by up to 0.03 eV (about 1%) in a stack on Si that is 12 Å wide, and a Si vacancy's by 0.18 eV (about 5%) in one of 11 Å. The search for forms had one round unless the method says two, and it can miss a lower one, above all in a glass. After one round, a harder search put some charge over 0.1 eV lower in r²SCAN in 18 of 70 random defects, by 0.55 eV on average (19% of those formation energies) and up to 1.3. After two, a third round did so in 8 of 50 others, by 0.47 eV on average (23% of those formation energies) and up to 1.0. A state with fewer than two unpaired electrons had our DFT code's light search for lower electronic states, and its standard one lowered none of 180 such states. In 139 defects, VASP's r²SCAN levels on the same structures differed by 0.02 eV on average (0.8% of the first layer's HSE06 gap). In 73 cases drawn at random, a wider search from another seed found a passivated form over 0.1 eV lower in r²SCAN for 21, by up to 3.44 eV (74% of its binding energy). In 69 cases, VASP's r²SCAN binding energy on the same structures differed by 0.03 eV on average (0.5%).", "notes": ["With the passivant: None of the other charges that were tried gave HSE06 a deep level in that range. This cell can't show a shallow level."], "conventions": "Edges, levels and orbitals count from each functional's own valence edge of GaN, where that layer comes nearest to the bare defect. A built-in field makes that edge vary with depth, which moves any energy that changes the charge. A binding energy is what it takes to remove the passivant, and a reaction energy is negative where passivation gives energy off. An energy at an edge or at mid-gap has the Fermi level there in GaN, and each defect in its lowest held charge. Atoms keep their numbers in the clean stack, added ones follow those, and z runs across the layers. Each near atom is at its periodic image nearest the defect, so a bond may cross the cell's edge. An IAO charge is an atom's charge in our DFT code's intrinsic atomic orbitals.", "band_edges_eV": {"HSE06": {"GaN": {"valence": 0.0, "conduction": 3.21}, "amorphous SiO₂": {"valence": -1.06, "conduction": 6.41}}, "HISS": {"GaN": {"valence": 0.0, "conduction": 4.06}, "amorphous SiO₂": {"valence": -1.29, "conduction": 7.25}}, "TASK": {"GaN": {"valence": 0.0, "conduction": 3.11}, "amorphous SiO₂": {"valence": -0.89, "conduction": 7.6}}, "r²SCAN": {"GaN": {"valence": 0.0, "conduction": 2.36}, "amorphous SiO₂": {"valence": -0.76, "conduction": 5.6}}, "G₀W₀ from HSE06, in the bulk crystal, on HSE06's scale, with no like correction to the defect's levels": {"known_error": "G₀W₀'s edges aren't shown to be better than the hybrids'. It has no vertex terms or vibrations, its gap of Si is 1.41 eV, or 26% over the 1.12 measured at room temperature, and a start from r²SCAN made seven crystals' gaps 6 to 15% narrower.", "GaN": {"valence": -0.8, "conduction": 3.11}}}, "reaction_energy_at_mid-gap_eV": {"exchanging atoms with O₂ molecules and N₂ molecules": {"HSE06": -4.32, "HISS": -4.38, "r²SCAN": -4.23}}, "effect on the gap of GaN": {"bare, it has a deep level in the gap; with the passivant, it is neutral across the gap": ["HSE06", "HISS", "r²SCAN"]}, "lowest_held_charges_as_the_Fermi_level_rises_through_that_gap": {"bare": {"HSE06": ["0", "−1"], "HISS": ["0", "−1"], "TASK": ["0", "−1"], "r²SCAN": ["0", "−1"]}, "passivated": {"HSE06": ["0"], "HISS": ["0"], "r²SCAN": ["0"]}}, "charge_transition_levels_eV": {"bare": {"0/−1": {"HSE06": 1.68, "HISS": 2.1, "TASK": 1.19, "r²SCAN": 1.17}}, "passivated": "No deep level was found."}, "agreement_of_the_functionals": {"all_give_the_reaction_with_the_elements_one_sign": true, "all_give_one_effect_on_the_gap": true}, "bare_at_mid-gap_in_HSE06": [{"charge": "0", "net_spin_moment_mu_B": 1, "atoms": [{"atom": "N15", "bonds_angstrom": {"Ga29": 1.92, "Ga22": 1.921, "Ga30": 1.924}, "bond_angles_degrees": [113.0, 119.2, 119.4], "iao_charge": -0.57, "iao_charge_in_the_clean_stack": -0.83}], "largest_move_of_a_host_atom_angstrom": {"within 5 Å": 0.19, "beyond": 0.02}, "hirshfeld_spins": {"N15": 0.76}, "hyperfine_couplings_MHz": [{"atom": "N15", "isotope": "N-14", "isotropic": 36.8, "principal_values": [-3.4, -3.4, 117.4]}, {"atom": "Ga29", "isotope": "Ga-69", "isotropic": -114.2, "principal_values": [-116.9, -115.1, -110.5]}, {"atom": "Ga22", "isotope": "Ga-69", "isotropic": -107.8, "principal_values": [-110.4, -108.2, -104.9]}, {"atom": "Ga30", "isotope": "Ga-69", "isotropic": -96.5, "principal_values": [-99.1, -96.9, -93.5]}], "localised_orbitals": [{"eV": 2.28, "spin": "down", "filling": 0.0, "share_on_the_near_atoms": 0.93, "largest_shares": {"N15": 0.69}}], "included_correction_for_periodic_images_eV": 0.0}], "passivated_in_HSE06": [{"charge": "0", "net_spin_moment_mu_B": 0, "atoms": [{"atom": "O267", "bonds_angstrom": {"Ga22": 1.892, "Ga29": 1.894, "Ga30": 1.897}, "bond_angles_degrees": [112.7, 118.5, 119.0], "iao_charge": -0.74}], "new_bonds_angstrom": {"Ga22–O267": 1.89, "Ga29–O267": 1.89, "Ga30–O267": 1.9}, "largest_move_of_a_host_atom_angstrom": {"within 5 Å": 0.04, "beyond": 0.03}, "included_correction_for_periodic_images_eV": 0.0, "near_atoms_angstrom": {"O267": [0.0, 0.0, 0.0], "Ga22": [1.79, 0.54, 0.31], "Ga29": [-0.47, -1.82, 0.26], "Ga30": [-1.26, 1.34, 0.48], "N44": [-0.47, -1.79, 2.24], "Ga60": [0.02, -0.02, 2.92], "N37": [1.79, 0.51, 2.27], "N45": [-1.3, 1.29, 2.4], "O166": [-1.29, 1.44, -2.34], "N14": [-2.98, 0.78, -0.16], "O216": [1.91, 0.98, -2.3], "N6": [3.04, -0.7, -0.57], "N3": [0.87, -3.06, -0.29], "N9": [-0.84, 3.1, -0.1], "N1": [2.2, 2.37, -0.16], "N13": [-2.25, -2.33, -0.5], "O164": [1.41, -1.58, -2.69]}}], "charges_tried_and_not_held_with_the_passivant": {"HSE06": {"+2": "the charge or a change of bonds went elsewhere in the stack", "+1": "an electron lay in the stack's own empty states, wholly or in part"}, "r²SCAN": {"+2": "a hole lay in the stack's own filled states, wholly or in part", "+1": "a hole lay in the stack's own filled states, wholly or in part"}}, "run_times": ["r²SCAN relaxation in our DFT code, 12 runs (265 to 266 atoms): 59 to 630 s each on 16 vCPUs (AMD EPYC, Intel Xeon).", "search of the defect's forms with the learned potential PET-MAD, 2 runs (265 atoms): 176 to 232 s each on 16 vCPUs (AMD EPYC).", "r²SCAN single point with a search for lower states in our DFT code, 6 runs (265 to 266 atoms): 203 to 1,877 s each on 16 vCPUs (AMD EPYC, Intel Xeon).", "r²SCAN rough single points on the proposed forms in our DFT code, 3 runs (265 atoms): 76 to 244 s each on 16 vCPUs (AMD EPYC 9755, Intel Xeon, Intel Xeon 6975P-C).", "HSE06 relaxation in our DFT code, 3 runs (265 to 266 atoms): 371 to 1,383 s each on 16 vCPUs (AMD EPYC, Intel Xeon, Intel Xeon Platinum 8488C).", "HSE06 single point with a search for lower states in our DFT code, 4 runs (265 to 266 atoms): 41 to 72 s each on one H200.", "HSE06 relaxation in our DFT code, 3 runs (265 atoms): 22 to 31 s each on one H200.", "HISS single point with a search for lower states in our DFT code, 3 runs (265 to 266 atoms): 55 to 93 s each on one H200.", "TASK single point with a search for lower states in our DFT code, 3 runs (265 to 266 atoms): 142 to 531 s each on 16 vCPUs (AMD EPYC, Intel Xeon).", "HSE06 relaxation in our DFT code (265 atoms): 2,131 s on 32 vCPUs (AMD EPYC).", "HSE06 single point with a search for lower states in our DFT code (265 atoms): 992 s on 32 vCPUs (AMD EPYC).", "HISS single point with a search for lower states in our DFT code (265 atoms): 55 s on one H100."]}